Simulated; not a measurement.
{"formula": "Sc2Ru3Ga", "space_group": "R-3m", "property": "magnetic ground state among collinear orders", "method": {"name": "r²SCAN", "program": "dft", "known_error": "On metals with no moment on V to Ni or in an f shell in our tests, it told rightly whether a magnet has a net moment or is an antiferromagnet in 4 of 7, gave moments to 7 of 18 that have no magnetic order, and made weak magnets' moments several times too large. Its competing phases and elements may have used any of our builds. Put on one zero, their energies agreed within 0.13 meV per atom in nine of ten, but about one magnetic run in fifty ended in another state."}, "notes": ["The moments are spins alone, and a site's is that within a sphere whose radius is about 0.4 of its atom's shortest bond.", "The polarisation is averaged over about 0.1 eV.", "r²SCAN can give a metal moments that are too large, or that the real one lacks, and can choose the wrong order."], "caution": "Some of these results are doubtful; see the notes after them.", "structure": {"cell": {"a": 5.256, "c": 12.342}, "sites": [["Sc", "6c", 0, 0, 0.3762], ["Ru", "9d", 0.5, 0, 0.5], ["Ga", "3a", 0, 0, 0]], "relaxed_in": "r²SCAN", "starting_structure": "a calculated one from the Alexandria database"}, "values": {"magnetic_order": "ferromagnetic", "kind_of_order_is_decided_in_this_method": true, "net_moment_μB_per_formula_unit": 1.89, "magnetisation_T": 0.22, "site_moments_μB": {"Sc": -0.2, "Ru": 0.83}, "spin_polarisation_at_fermi_level_percent": 24, "list_of_orders": [{"order": "parallel spins", "energy_meV_per_magnetic_atom": 0}, {"order": "spins opposed in all of the Ru–Ru pairs at 4.38 Å and none at 4.55 Å", "energy_meV_per_magnetic_atom": 9.0}, {"order": "spins opposed in half of the Ru–Ru pairs at 4.38 Å and all at 4.55 Å (0.5 μB on only 2/3 of the Ru)", "energy_meV_per_magnetic_atom": 57}, {"order": "spins opposed in all of the Ru–Ru pairs at 4.38 Å and all at 4.55 Å (0.5 μB on only 2/3 of the Ru)", "energy_meV_per_magnetic_atom": 57}]}, "ground_state": {"method": "r²SCAN", "program": "dft", "energy_above_hull_meV_per_atom": 42}, "notes_on_the_results": {"notes": ["By their coarse meshes of k-points, the list's energies can be several meV off.", "This is the lowest state found from ten collinear starts. The list's distances and energies, per Ru, are from rougher runs with fewer k-points, on the structure relaxed from parallel spins. With the two compared states relaxed and with the full k-points, the best other state lies 8.5 meV per Ru higher. The list leaves out further states, from +58 up.", "The ground state leaves out spin–orbit coupling, which is strong on Ru, and can change or remove the moments, and with them the order and any gap."]}}